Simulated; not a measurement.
{"material": "LaS on 3C-SiC(001)", "family": "contacts to silicon carbide", "design": {"semiconductor": "3C-SiC", "face": "(001)", "contact": "LaS"}, "name": "LaS on 3C-SiC(001)", "semiconductor": "3C-SiC", "semiconductor_face": "(001)", "contact": "LaS", "contact_structure": "relaxed from COD 1539531", "contact_space_group": "Fm-3m", "spin": "none, so any magnetic order is left out", "terminating_element": null, "segregated_element": null, "method": "Periodic cells of alternating semiconductor and contact, each with two interfaces and its own orientation of the contact, which takes the strain. The learned potential PET-MAD chose each cell's endings and arrangement. Our DFT code then relaxed all but the semiconductor's middle in r²SCAN (PAW, 480 eV). A barrier joins r²SCAN's Fermi level to the bulk's HSE06 band edges through the electrostatic potential in that middle, with spin–orbit coupling in the valence edge. It and the interface energy are means of the cell's two interfaces. The interface energy is against the bulk semiconductor and the strained contact, whose strain energy is the learned potential's, at the chemical potentials given, which are in the middle of any range that is left free, and against the pure element for any added atoms. That with no reservoir has each cell at the potentials that favour it least, of those that the two crystals allow. A relaxation has settled once its forces are under 0.12 eV/Å and the next step promises under 0.03 eV, or once they are under 0.35 eV/Å and two steps have gained under 0.03 eV.", "check_against_measurements": {"summary": "This method failed its comparison with measurements on such contacts. Against 8 published barriers of cleanly laid or reacted contacts on bare 6H-SiC, it was 0.39 eV off (root mean square), and 0.18 eV too high on average. Seven more, on oxygen-covered 3C-SiC, were 0.71 eV too low. Over all 15, the difference between two contacts was 0.51 eV off, which is worse than the 0.41 eV of predicting none, and had the right sign in only 12 of 23 pairs that differ by 0.2 eV or more. Most compounds, and interface energies, are unchecked. The calculated gaps are 0.11 to 0.14 eV under the measured ones in Hara's thesis (Kyoto University). So these values are this method's, and aren't known to be a real contact's.", "properties": {}}, "notes": ["every interface is clean and at 0 K; the search lets the outer 3 to 4 Å of each crystal mix, which for a reactive metal can take up most or all of the contact, as that may be only 11 Å thick", "the search is short and can miss the lowest arrangement, and the barriers have no image lowering or band bending", "the k-mesh is shifted to leave out the zone's centre, so states at a band's very edge aren't sampled; a negative barrier means that the Fermi level lies in the band, and its size is rough", "VASP supplied the band edges' small steps from the k-mesh to the true extrema, and the spin–orbit shift"], "electron_barrier_eV": 1.18, "hole_barrier_eV": 1.04, "hse06_band_gap_eV": 2.22, "interface_energy_J_per_m2": 1.97, "interface_energy_with_no_reservoir_J_per_m2": 2.52, "values_are": "means over the cells", "cells_without_a_result": 0, "barrier_standard_error_eV": 0.26, "barrier_standard_error_is": "from these cells' scatter", "chemical_potentials_against_the_elements_eV": {"Si": -0.36, "C": -0.36, "La": -2.44, "S": -2.44}, "cells": [{"contact_face": "(311)", "contact_strains_percent": [4.6, -5.4], "area_angstrom2": 56.9, "formula": "C60La14S16Si62", "electron_barrier_eV": 1.44, "hole_barrier_eV": 0.78, "interface_energy_J_per_m2": 2.08, "k_mesh": [4, 4, 1], "largest_force_eV_per_angstrom": 0.088, "relaxation_settled": true, "thickest_mixed_layer_angstrom": 0.0, "contact_atoms": 30, "contact_atoms_over_3.6_angstrom_from_the_semiconductors": 18, "structure_from_the_learned_potential": {"lattice_angstrom": [[3.079, 6.157, 0.0], [-6.157, 6.157, 0.0], [4.165, 1.078, 37.312]], "species": ["La", "La", "S", "S", "S", "S", "La", "La", "Si", "Si", "Si", "Si", "C", "C", "C", "C", "C", "C", "Si", "Si", "Si", "Si", "Si", "Si", "C", "C", "C", "C", "C", "C", "Si", "Si", "Si", "Si", "Si", "Si", "C", "C", "C", "C", "C", "C", "Si", "Si", "Si", "Si", "Si", "Si", "C", "C", "C", "C", "C", "C", "Si", "Si", "Si", "Si", "Si", "Si", "C", "C", "C", "C", "C", "C", "Si", "Si", "Si", "Si", "Si", "Si", "C", "C", "C", "C", "C", "C", "Si", "Si", "Si", "Si", "Si", "Si", "C", "C", "C", "C", "C", "C", "Si", "Si", "Si", "Si", "Si", "Si", "C", "C", "C", "C", "C", "C", "Si", "Si", "Si", "Si", "Si", "Si", "C", "C", "C", "C", "C", "C", "Si", "Si", "Si", "Si", "Si", "Si", "C", "C", "C", "C", "C", "C", "Si", "Si", "Si", "Si", "La", "La", "S", "S", "S", "S", "La", "La", "S", "S", "La", "La", "S", "S", "La", "La", "S", "S", "La", "La", "S", "S"], "cartesian_positions_angstrom": [[1.119, 0.584, -15.827], [-1.959, 3.662, -15.828], [-1.725, 10.056, -16.044], [1.354, 6.977, -16.045], [0.72, 3.214, -14.306], [-2.359, 6.292, -14.306], [0.479, 6.209, -13.309], [-2.6, 9.287, -13.309], [-2.707, 3.085, -12.536], [-5.786, 6.163, -12.536], [-0.326, 3.095, -12.359], [-3.404, 6.174, -12.359], [0.0, 7.752, -11.438], [-3.078, 10.83, -11.438], [-0.004, 4.604, -11.422], [-3.082, 7.682, -11.422], [-3.084, 4.603, -11.449], [-0.005, 1.525, -11.45], [1.546, 4.627, -10.392], [-1.532, 7.705, -10.392], [-1.514, 4.65, -10.357], [-4.592, 7.728, -10.356], [-1.575, 10.758, -10.343], [1.504, 7.68, -10.344], [-1.541, 3.086, -9.266], [-4.619, 6.164, -9.266], [1.548, 3.098, -9.263], [-1.53, 6.177, -9.263], [-1.552, 9.232, -9.252], [1.527, 6.154, -9.254], [-3.075, 6.165, -8.179], [0.004, 3.088, -8.18], [-0.002, 9.237, -8.176], [3.076, 6.159, -8.177], [-3.081, 9.238, -8.165], [-0.002, 6.162, -8.166], [0.0, 1.545, -7.085], [-3.079, 4.622, -7.083], [-3.08, 10.78, -7.076], [-0.002, 7.702, -7.074], [0.0, 4.622, -7.076], [-3.079, 7.698, -7.075], [-4.618, 4.622, -5.993], [-4.619, 7.699, -5.993], [-1.538, 1.543, -5.993], [-1.54, 4.62, -5.993], [1.539, 4.621, -5.99], [-1.54, 7.7, -5.989], [-1.54, 3.081, -4.898], [-1.54, 6.159, -4.898], [-1.539, 9.24, -4.898], [-4.618, 6.161, -4.898], [1.539, 3.081, -4.898], [1.539, 6.16, -4.898], [3.079, 6.157, -3.81], [0.0, 3.079, -3.81], [0.0, 6.157, -3.81], [0.0, 9.236, -3.81], [-3.079, 6.157, -3.81], [-3.079, 9.236, -3.81], [0.0, 1.539, -2.721], [0.0, 4.618, -2.721], [0.0, 7.696, -2.721], [-3.079, 4.618, -2.721], [-3.079, 7.696, -2.721], [-3.079, 10.775, -2.721], [-1.539, 10.775, -1.633], [-4.618, 7.696, -1.633], [1.539, 4.618, -1.633], [1.539, 7.696, -1.633], [-1.539, 4.618, -1.633], [-1.539, 7.696, -1.633], [-4.618, 6.157, -0.544], [1.539, 3.079, -0.544], [1.539, 6.157, -0.544], [-1.539, 3.079, -0.544], [-1.539, 6.157, -0.544], [-1.539, 9.236, -0.544], [0.0, 9.236, 0.544], [-3.079, 6.157, 0.544], [-3.079, 9.236, 0.544], [3.079, 6.157, 0.544], [0.0, 3.079, 0.544], [0.0, 6.157, 0.544], [-3.079, 4.618, 1.633], [-3.079, 7.696, 1.633], [-3.079, 10.775, 1.633], [0.0, 1.539, 1.633], [0.0, 4.618, 1.633], [0.0, 7.696, 1.633], [1.539, 7.696, 2.721], [-1.539, 4.618, 2.721], [-1.539, 7.696, 2.721], [-1.539, 10.775, 2.721], [-4.618, 7.696, 2.721], [1.539, 4.618, 2.721], [-1.539, 3.079, 3.81], [-1.539, 6.157, 3.81], [-1.539, 9.236, 3.81], [-4.618, 6.157, 3.81], [1.539, 3.079, 3.81], [1.539, 6.157, 3.81], [3.08, 6.157, 4.906], [0.002, 3.077, 4.899], [-0.002, 6.152, 4.909], [0.002, 9.236, 4.906], [-3.077, 6.156, 4.899], [-3.081, 9.231, 4.909], [0.009, 1.546, 5.985], [-3.071, 4.625, 5.985], [-3.09, 7.685, 5.994], [-0.011, 4.606, 5.993], [-3.079, 10.774, 5.996], [-0.0, 7.696, 5.996], [-4.596, 4.648, 7.076], [-1.516, 1.57, 7.076], [1.515, 4.587, 7.087], [-1.564, 7.665, 7.087], [-4.618, 7.684, 7.12], [-1.54, 4.605, 7.12], [-1.517, 9.235, 8.181], [1.561, 6.157, 8.181], [-1.517, 6.154, 8.149], [1.561, 3.076, 8.15], [-1.589, 3.076, 8.174], [-4.668, 6.155, 8.174], [-3.079, 11.925, 9.26], [0.0, 8.846, 9.26], [-3.089, 9.548, 9.093], [-0.01, 6.469, 9.093], [-0.03, 2.562, 10.03], [-3.108, 5.64, 10.03], [-0.129, 5.412, 11.034], [-3.207, 8.49, 11.034], [-3.897, 4.801, 12.768], [-0.818, 1.722, 12.768], [2.496, 5.035, 12.55], [-0.582, 8.114, 12.55], [-0.032, 5.542, 14.377], [3.047, 2.463, 14.377], [-2.856, 5.806, 15.165], [0.223, 2.728, 15.165], [0.536, 9.199, 16.145], [3.615, 6.12, 16.145], [3.907, 3.335, 17.019], [0.829, 6.414, 17.019], [-1.957, 6.705, 17.9], [1.121, 3.627, 17.9], [1.436, 0.862, 18.872], [-1.643, 3.941, 18.872], [-1.382, 10.349, 19.663], [1.696, 7.271, 19.662]]}, "structure_relaxed_in_r2scan": {"lattice_angstrom": [[3.079, 6.157, 0.0], [-6.157, 6.157, 0.0], [4.347, 1.266, 37.435]], "species": ["La", "La", "S", "S", "S", "S", "La", "La", "Si", "Si", "Si", "Si", "C", "C", "C", "C", "C", "C", "Si", "Si", "Si", "Si", "Si", "Si", "C", "C", "C", "C", "C", "C", "Si", "Si", "Si", "Si", "Si", "Si", "C", "C", "C", "C", "C", "C", "Si", "Si", "Si", "Si", "Si", "Si", "C", "C", "C", "C", "C", "C", "Si", "Si", "Si", "Si", "Si", "Si", "C", "C", "C", "C", "C", "C", "Si", "Si", "Si", "Si", "Si", "Si", "C", "C", "C", "C", "C", "C", "Si", "Si", "Si", "Si", "Si", "Si", "C", "C", "C", "C", "C", "C", "Si", "Si", "Si", "Si", "Si", "Si", "C", "C", "C", "C", "C", "C", "Si", "Si", "Si", "Si", "Si", "Si", "C", "C", "C", "C", "C", "C", "Si", "Si", "Si", "Si", "Si", "Si", "C", "C", "C", "C", "C", "C", "Si", "Si", "Si", "Si", "La", "La", "S", "S", "S", "S", "La", "La", "S", "S", "La", "La", "S", "S", "La", "La", "S", "S", "La", "La", "S", "S"], "cartesian_positions_angstrom": [[1.008, 0.525, -15.734], [-2.071, 3.604, -15.735], [-1.835, 10.019, -16.053], [1.243, 6.941, -16.053], [0.664, 3.175, -14.348], [-2.414, 6.254, -14.348], [0.4, 6.216, -13.266], [-2.679, 9.295, -13.265], [-2.739, 3.084, -12.535], [-5.817, 6.162, -12.535], [-0.324, 3.077, -12.358], [-3.402, 6.156, -12.358], [0.0, 7.743, -11.435], [-3.078, 10.821, -11.434], [-0.02, 4.584, -11.418], [-3.097, 7.663, -11.417], [-3.088, 4.597, -11.445], [-0.01, 1.518, -11.445], [1.537, 4.615, -10.384], [-1.54, 7.694, -10.384], [-1.524, 4.642, -10.337], [-4.602, 7.72, -10.338], [-1.58, 10.748, -10.328], [1.498, 7.669, -10.328], [-1.542, 3.077, -9.257], [-4.621, 6.156, -9.256], [1.544, 3.088, -9.255], [-1.535, 6.168, -9.255], [-1.549, 9.222, -9.252], [1.531, 6.143, -9.252], [-3.081, 6.159, -8.168], [-0.002, 3.085, -8.169], [-0.004, 9.23, -8.169], [3.075, 6.154, -8.168], [-3.08, 9.233, -8.162], [-0.001, 6.156, -8.163], [0.003, 1.541, -7.082], [-3.079, 4.615, -7.08], [-3.077, 10.774, -7.076], [0.0, 7.695, -7.073], [-0.002, 4.619, -7.073], [-3.082, 7.694, -7.075], [-4.618, 4.618, -5.988], [-4.619, 7.697, -5.986], [-1.537, 1.54, -5.989], [-1.541, 4.618, -5.988], [1.54, 4.618, -5.989], [-1.542, 7.695, -5.989], [-1.539, 3.078, -4.899], [-1.539, 6.157, -4.898], [-1.538, 9.234, -4.899], [-4.617, 6.157, -4.898], [1.539, 3.08, -4.898], [1.54, 6.157, -4.899], [3.079, 6.157, -3.81], [0.0, 3.079, -3.81], [0.0, 6.157, -3.81], [0.0, 9.236, -3.81], [-3.079, 6.157, -3.81], [-3.079, 9.236, -3.81], [0.0, 1.539, -2.721], [0.0, 4.618, -2.721], [0.0, 7.696, -2.721], [-3.079, 4.618, -2.721], [-3.079, 7.696, -2.721], [-3.079, 10.775, -2.721], [-1.539, 10.775, -1.633], [-4.618, 7.696, -1.633], [1.539, 4.618, -1.633], [1.539, 7.696, -1.633], [-1.539, 4.618, -1.633], [-1.539, 7.696, -1.633], [-4.618, 6.157, -0.544], [1.539, 3.079, -0.544], [1.539, 6.157, -0.544], [-1.539, 3.079, -0.544], [-1.539, 6.157, -0.544], [-1.539, 9.236, -0.544], [0.0, 9.236, 0.544], [-3.079, 6.157, 0.544], [-3.079, 9.236, 0.544], [3.079, 6.157, 0.544], [0.0, 3.079, 0.544], [0.0, 6.157, 0.544], [-3.079, 4.618, 1.633], [-3.079, 7.696, 1.633], [-3.079, 10.775, 1.633], [0.0, 1.539, 1.633], [0.0, 4.618, 1.633], [0.0, 7.696, 1.633], [1.539, 7.696, 2.721], [-1.539, 4.618, 2.721], [-1.539, 7.696, 2.721], [-1.539, 10.775, 2.721], [-4.618, 7.696, 2.721], [1.539, 4.618, 2.721], [-1.539, 3.079, 3.81], [-1.539, 6.157, 3.81], [-1.539, 9.236, 3.81], [-4.618, 6.157, 3.81], [1.539, 3.079, 3.81], [1.539, 6.157, 3.81], [3.081, 6.159, 4.901], [0.001, 3.08, 4.896], [-0.004, 6.159, 4.901], [0.002, 9.237, 4.901], [-3.078, 6.159, 4.896], [-3.083, 9.237, 4.901], [0.012, 1.548, 5.984], [-3.066, 4.626, 5.984], [-3.091, 7.692, 5.99], [-0.013, 4.613, 5.99], [-3.079, 10.775, 5.99], [-0.0, 7.697, 5.991], [-4.592, 4.658, 7.061], [-1.514, 1.58, 7.061], [1.513, 4.601, 7.071], [-1.565, 7.68, 7.071], [-4.619, 7.696, 7.119], [-1.54, 4.617, 7.118], [-1.522, 9.244, 8.178], [1.557, 6.166, 8.178], [-1.508, 6.175, 8.151], [1.57, 3.097, 8.151], [-1.588, 3.075, 8.171], [-4.667, 6.153, 8.171], [-3.088, 11.972, 9.272], [-0.01, 8.893, 9.272], [-3.08, 9.555, 9.093], [-0.002, 6.477, 9.093], [-0.063, 2.672, 10.0], [-3.142, 5.751, 10.0], [-0.103, 5.484, 11.082], [-3.182, 8.563, 11.082], [-3.877, 4.895, 12.782], [-0.799, 1.816, 12.782], [2.54, 5.131, 12.47], [-0.538, 8.209, 12.47], [0.04, 5.617, 14.471], [3.118, 2.539, 14.471], [-2.822, 5.848, 15.168], [0.257, 2.77, 15.168], [0.643, 9.318, 16.285], [3.721, 6.24, 16.285], [3.98, 3.414, 17.083], [0.902, 6.493, 17.083], [-1.923, 6.75, 17.876], [1.156, 3.671, 17.876], [1.552, 0.982, 18.998], [-1.527, 4.061, 18.998], [-1.296, 10.44, 19.695], [1.783, 7.361, 19.695]]}}, {"contact_face": "(100)", "contact_strains_percent": [4.6, 4.6], "area_angstrom2": 37.9, "formula": "C36La10S10Si40", "electron_barrier_eV": 0.93, "hole_barrier_eV": 1.3, "interface_energy_J_per_m2": 1.87, "k_mesh": [4, 4, 1], "largest_force_eV_per_angstrom": 0.084, "relaxation_settled": true, "thickest_mixed_layer_angstrom": 0.0, "contact_atoms": 20, "contact_atoms_over_3.6_angstrom_from_the_semiconductors": 16, "structure_from_the_learned_potential": {"lattice_angstrom": [[6.157, 0.0, 0.0], [0.0, 6.157, 0.0], [-1.54, -1.556, 37.122]], "species": ["S", "La", "La", "S", "S", "S", "La", "La", "Si", "Si", "Si", "Si", "C", "C", "C", "C", "Si", "Si", "Si", "Si", "C", "C", "C", "C", "Si", "Si", "Si", "Si", "C", "C", "C", "C", "Si", "Si", "Si", "Si", "C", "C", "C", "C", "Si", "Si", "Si", "Si", "C", "C", "C", "C", "Si", "Si", "Si", "Si", "C", "C", "C", "C", "Si", "Si", "Si", "Si", "C", "C", "C", "C", "Si", "Si", "Si", "Si", "C", "C", "C", "C", "Si", "Si", "Si", "Si", "C", "C", "C", "C", "Si", "Si", "Si", "Si", "La", "La", "S", "S", "La", "S", "La", "S", "La", "La", "S", "S"], "cartesian_positions_angstrom": [[0.005, 6.156, -16.137], [3.086, 6.158, -16.208], [0.007, 3.08, -16.198], [3.083, 3.078, -16.12], [0.005, 3.077, -13.461], [3.08, 6.155, -13.457], [3.073, 3.079, -12.83], [6.152, -0.002, -12.538], [1.794, 1.575, -10.344], [1.794, 4.593, -10.342], [4.36, 4.592, -10.344], [4.364, 1.575, -10.346], [1.553, 0.006, -9.283], [4.601, 6.163, -9.284], [1.543, 3.084, -9.228], [4.613, 3.084, -9.23], [-0.001, 0.005, -8.214], [-0.001, 3.084, -8.185], [3.079, 6.161, -8.161], [3.079, 3.083, -8.136], [-0.001, 4.631, -7.1], [-0.001, 1.536, -7.1], [3.078, 1.536, -7.067], [3.078, 4.629, -7.067], [4.624, 1.537, -5.991], [1.532, 4.624, -5.991], [1.532, 1.537, -5.991], [4.624, 4.624, -5.992], [1.536, 0.002, -4.897], [1.536, 3.08, -4.903], [4.62, 0.002, -4.897], [4.621, 3.081, -4.903], [3.079, 3.079, -3.81], [3.079, 0.0, -3.81], [6.157, 3.079, -3.81], [6.157, 0.0, -3.81], [3.079, 4.618, -2.721], [3.079, 1.539, -2.721], [6.157, 4.618, -2.721], [6.157, 1.539, -2.721], [4.618, 1.539, -1.633], [4.618, 4.618, -1.633], [1.539, 1.539, -1.633], [1.539, 4.618, -1.633], [4.618, 3.079, -0.544], [4.618, 0.0, -0.544], [1.539, 3.079, -0.544], [1.539, 0.0, -0.544], [0.0, 0.0, 0.544], [0.0, 3.079, 0.544], [3.079, 0.0, 0.544], [3.079, 3.079, 0.544], [0.0, 1.539, 1.633], [0.0, 4.618, 1.633], [3.079, 1.539, 1.633], [3.079, 4.618, 1.633], [1.539, 4.618, 2.721], [1.539, 1.539, 2.721], [4.618, 4.618, 2.721], [4.618, 1.539, 2.721], [1.539, 0.0, 3.81], [1.539, 3.079, 3.81], [4.618, 0.0, 3.81], [4.618, 3.079, 3.81], [3.075, 3.072, 4.9], [3.075, 0.003, 4.901], [6.161, 3.072, 4.9], [6.161, 0.003, 4.901], [3.073, 4.616, 5.977], [0.005, 4.615, 5.977], [0.009, 1.538, 6.007], [3.071, 1.538, 6.007], [4.618, 4.614, 7.049], [1.539, 4.614, 7.072], [4.619, 1.536, 7.093], [1.54, 1.536, 7.124], [4.618, 6.151, 8.139], [4.617, 3.078, 8.138], [1.54, 6.139, 8.196], [1.538, 3.09, 8.194], [6.126, 5.896, 9.253], [3.112, 5.892, 9.252], [6.124, 3.329, 9.255], [3.11, 3.332, 9.255], [1.541, 1.531, 11.446], [4.617, 4.607, 11.754], [1.544, 4.604, 12.367], [4.621, 1.521, 12.377], [4.62, 1.527, 15.117], [4.618, 4.604, 15.035], [1.541, 4.607, 15.124], [1.539, 1.525, 15.054], [1.544, 1.526, 18.02], [4.623, 4.605, 18.013], [1.542, 4.603, 18.021], [4.621, 1.524, 18.022]]}, "structure_relaxed_in_r2scan": {"lattice_angstrom": [[6.157, 0.0, 0.0], [0.0, 6.157, 0.0], [-1.54, -1.553, 37.011]], "species": ["S", "La", "La", "S", "S", "S", "La", "La", "Si", "Si", "Si", "Si", "C", "C", "C", "C", "Si", "Si", "Si", "Si", "C", "C", "C", "C", "Si", "Si", "Si", "Si", "C", "C", "C", "C", "Si", "Si", "Si", "Si", "C", "C", "C", "C", "Si", "Si", "Si", "Si", "C", "C", "C", "C", "Si", "Si", "Si", "Si", "C", "C", "C", "C", "Si", "Si", "Si", "Si", "C", "C", "C", "C", "Si", "Si", "Si", "Si", "C", "C", "C", "C", "Si", "Si", "Si", "Si", "C", "C", "C", "C", "Si", "Si", "Si", "Si", "La", "La", "S", "S", "La", "S", "La", "S", "La", "La", "S", "S"], "cartesian_positions_angstrom": [[0.004, 6.158, -16.065], [3.083, 6.158, -16.132], [0.004, 3.079, -16.147], [3.082, 3.079, -16.06], [0.001, 3.078, -13.393], [3.081, 6.158, -13.366], [3.082, 3.078, -12.832], [6.159, 0.002, -12.621], [1.748, 1.573, -10.364], [1.747, 4.588, -10.365], [4.41, 4.588, -10.364], [4.41, 1.573, -10.364], [1.555, 0.002, -9.301], [4.602, 6.159, -9.3], [1.538, 3.08, -9.244], [4.619, 3.08, -9.243], [0.0, 0.001, -8.217], [0.0, 3.08, -8.185], [3.078, 6.158, -8.176], [3.078, 3.08, -8.151], [-0.0, 4.627, -7.102], [-0.0, 1.532, -7.102], [3.079, 1.534, -7.075], [3.079, 4.625, -7.075], [4.625, 1.535, -5.996], [1.532, 4.624, -5.996], [1.532, 1.535, -5.996], [4.625, 4.623, -5.996], [1.537, 0.001, -4.9], [1.537, 3.079, -4.907], [4.62, 0.001, -4.9], [4.62, 3.079, -4.906], [3.079, 3.079, -3.81], [3.079, 0.0, -3.81], [6.157, 3.079, -3.81], [6.157, 0.0, -3.81], [3.079, 4.618, -2.721], [3.079, 1.539, -2.721], [6.157, 4.618, -2.721], [6.157, 1.539, -2.721], [4.618, 1.539, -1.633], [4.618, 4.618, -1.633], [1.539, 1.539, -1.633], [1.539, 4.618, -1.633], [4.618, 3.079, -0.544], [4.618, 0.0, -0.544], [1.539, 3.079, -0.544], [1.539, 0.0, -0.544], [0.0, 0.0, 0.544], [0.0, 3.079, 0.544], [3.079, 0.0, 0.544], [3.079, 3.079, 0.544], [0.0, 1.539, 1.633], [0.0, 4.618, 1.633], [3.079, 1.539, 1.633], [3.079, 4.618, 1.633], [1.539, 4.618, 2.721], [1.539, 1.539, 2.721], [4.618, 4.618, 2.721], [4.618, 1.539, 2.721], [1.539, 0.0, 3.81], [1.539, 3.079, 3.81], [4.618, 0.0, 3.81], [4.618, 3.079, 3.81], [3.075, 3.071, 4.904], [3.075, 0.006, 4.904], [6.161, 3.071, 4.904], [6.161, 0.006, 4.904], [3.073, 4.617, 5.985], [0.006, 4.617, 5.985], [0.007, 1.538, 6.01], [3.071, 1.538, 6.01], [4.618, 4.616, 7.063], [1.539, 4.616, 7.085], [4.618, 1.538, 7.095], [1.539, 1.538, 7.125], [4.618, 6.157, 8.155], [4.618, 3.075, 8.155], [1.54, 6.14, 8.209], [1.54, 3.092, 8.209], [6.127, 5.953, 9.276], [3.109, 5.952, 9.276], [6.127, 3.277, 9.276], [3.109, 3.278, 9.276], [1.542, 1.532, 11.544], [4.619, 4.607, 11.741], [1.541, 4.608, 12.288], [4.619, 1.53, 12.315], [4.62, 1.527, 15.072], [4.62, 4.606, 14.982], [1.541, 4.606, 15.056], [1.541, 1.528, 14.989], [1.541, 1.526, 17.96], [4.62, 4.604, 17.979], [1.542, 4.605, 17.97], [4.62, 1.527, 17.97]]}}], "notes_on_the_results": {"notes": ["the search could add or remove atoms at the chemical potentials given, as if from a reservoir, and the interface energy includes what that gained; had the two crystals been their only source, with pure elements left over, the same cells would give 2.52 J/m², or less if those elements reacted in turn"]}, "run_times": ["structure search with the learned potential PET-MAD, 2 runs (96 to 152 atoms): 465 to 594 s each on 16 vCPUs (AMD EPYC).", "r²SCAN relaxation in our DFT code, 2 runs (96 to 152 atoms): 51 to 149 s each on 16 vCPUs (Intel Xeon).", "r²SCAN single point in our DFT code (152 atoms): 301 s on 16 vCPUs (Intel Xeon).", "r²SCAN single point in our DFT code (96 atoms): 37 s on 16 vCPUs (Intel Xeon)."]}